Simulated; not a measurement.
{"formula": "K3MnO3Se", "space_group": "R3c", "property": "magnetic ground state among collinear orders", "method": {"name": "r²SCAN", "program": "dft", "known_error": "On insulators without a U in our tests, it told rightly whether a magnet has a net moment or is an antiferromagnet in 124 of 135, missed measured ordered moments by 0.4 μB on average, and gave an order to 9 of 22 that really have none. Its competing phases and elements may have used any of our builds. Put on one zero, their energies agreed within 0.13 meV per atom in nine of ten, but about one magnetic run in fifty ended in another state."}, "notes": ["The moments are spins alone, and a site's is that within a sphere whose radius is about 0.4 of its atom's shortest bond."], "caution": "Some of these results are doubtful; see the notes after them.", "values": {"magnetic_order": "antiferromagnetic", "kind_of_order_is_decided_in_this_method": true, "net_moment_μB_per_formula_unit": 0.0, "site_moments_μB": {"Mn": [1.47, -1.47], "O": [0.06, -0.06]}, "list_of_orders": [{"order": "the ground state's order (spins opposed in all of the Mn–Mn pairs at 5.96 Å and none at 7.08 Å)", "energy_meV_per_magnetic_atom": -1.0}, {"order": "spins opposed in 1/3 of the Mn–Mn pairs at 5.96 Å and 2/3 at 7.08 Å", "energy_meV_per_magnetic_atom": -0.5}, {"order": "spins opposed in half of the Mn–Mn pairs at 5.96 Å and 1/3 at 7.08 Å", "energy_meV_per_magnetic_atom": -0.3}, {"order": "parallel spins", "energy_meV_per_magnetic_atom": 0}]}, "structure": {"cell": {"a": 9.592, "c": 13.222}, "sites": [["K", "18b", 0.0047, 0.3204, 0], ["Mn", "6a", 0, 0, 0.292], ["O", "18b", 0.0057, 0.1707, 0.8255], ["Se", "6a", 0, 0, 0.1157]], "relaxed_in": "r²SCAN", "starting_structure": "a calculated one, made by putting other elements into a structure from the Materials Project or the Crystallography Open Database and relaxing it with the learned potential PET-OMat"}, "ground_state": {"method": "r²SCAN", "program": "dft", "energy_above_hull_meV_per_atom": 23}, "notes_on_the_results": {"notes": ["By their coarse meshes of k-points, the list's energies can be several meV off.", "Spins are opposed in all of the Mn–Mn pairs at 5.96 Å and in all at 6.61 Å. The spins form alternating (101) layers, 3.5 Å apart.", "This is the lowest state found from seven collinear starts. The list's distances and energies, per Mn, are from rougher runs with fewer k-points, on the structure relaxed from parallel spins. With the full k-points, and relaxed only where that promised a gain, this state lies 1.0 meV per Mn below parallel spins. Relaxing this order promised next to no gain, so its structure is the one to which the parallel start relaxed. The list leaves out further states, from +0.1 up.", "Without a U, the gap in r²SCAN of a compound with moments on an open d shell can be several times too narrow."]}}